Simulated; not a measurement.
{"formula": "NaIBr", "space_group": "C2/m", "property": "band gap", "method": {"name": "HSE06, without phonons or spin–orbit coupling, but for the values that name the coupling", "program": "dft", "known_error": "In our tests on 150 semiconductors to which it gave 1 to 4 eV, HSE06 missed the measured gap by 0.3 eV on average, and was up to about 1 eV too narrow in ionic ones."}, "notes": ["The change that spin–orbit coupling makes to the gap is from HSE06 made self-consistent with it.", "In our tests on 16 gaps under 4 eV, HSE06 with the coupling was 0.2 eV narrower than measured on average, and it can be 1 eV narrower in an ionic crystal.", "Coordinates of k are in the reciprocal axes of the conventional cell."], "structure": {"cell": {"a": 22.593, "b": 4.17, "c": 4.219, "beta": 96.37}, "sites": [["Na", "4i", 0.1773, 0, 0.2005], ["I", "4i", 0.4439, 0, 0.0959], ["Br", "4i", 0.3109, 0, 0.2974]], "relaxed_in": "r²SCAN+rVV10", "starting_structure": "a calculated one from the Alexandria database"}, "values": {"band_gap_eV": 2.23, "gap_type": "direct", "valence_top_at": "zone-boundary point k = (0, 0, 0.5)", "conduction_bottom_at": "zone-boundary point k = (0, 0, 0.5)", "least_direct_gap_eV": 2.23, "band_gap_with_spin_orbit_eV": 2.15, "gap_type_with_spin_orbit": "indirect, but nearly direct", "least_direct_gap_with_spin_orbit_eV": 2.17}, "ground_state": {"method": "r²SCAN+rVV10", "program": "dft", "energy_above_hull_meV_per_atom": 71, "band_gap_eV": 1.53, "band_gap_with_spin_orbit_eV": 1.46, "magnetic_order": "none"}, "run_times": {"this_property": ["HSE06 single point with band energies, 2 runs (6 atoms): 6 s (20 k-points, bands at 2 k-points) and 14 s (49 k-points, bands at 5 k-points) on 16 vCPUs (Intel Xeon).", "HSE06+SOC single point with band energies (6 atoms, 20 k-points, bands at 2 k-points): 28 s on 16 vCPUs (AMD EPYC).", "Together these used 13 vCPU-minutes."]}}